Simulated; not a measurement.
{"formula": "RaEuHfSnO6", "space_group": "F-43m", "property": "Mössbauer parameters", "of": {"nucleus": "119Sn"}, "method": {"name": "r²SCAN", "program": "dft", "known_error": "In our tests its isomer shifts missed 27 measured ones by 0.12 mm/s on average, and its splittings were typically a quarter off, and too large for tin(II)."}, "notes": ["The parameters are for atoms at rest. Velocities are for the γ ray of 23.87 keV.", "The hyperfine field rests on the calculated magnetic order, leaves out its orbital and dipolar parts, and isn't given as a value. At Sb in Pd₂MnSb it was 15% too large (Phys. Rev. C 13, OSTI 7362589).", "The isomer shift is against CaSnO₃ or SnO₂, from the density at the nucleus by a straight line that is fitted to the measured shifts of 27 sites. How well it ranks similar crystals hasn't been tested.", "The values leave out spin–orbit coupling.", "The remaining notes are on the crystal's structure and ground state.", "Nearly all the compounds of Ra from which the hull is built are copies of like elements' compounds, so a missing competing phase is likelier than usual.", "r²SCAN can make the volume of a compound of divalent Eu 5% too small.", "Going by its formulas, the lowest mixture of competing phases holds more trivalent Eu than the crystal does. r²SCAN binds that ion too weakly, and so puts the crystal too low against that mixture, by up to about 50 meV per atom.", "r²SCAN puts europium's filled 4f states too high, so the real gap may be much wider than r²SCAN's.", "With spin–orbit coupling a gap in r²SCAN is usually too narrow, so it needn't be nearer the real one than the gap without.", "r²SCAN can choose the wrong magnetic order, or give one to a crystal that really has none."], "structure": {"cell": {"a": 8.286}, "sites": [["Ra", "4a", 0, 0, 0], ["Eu", "4b", 0.5, 0.5, 0.5], ["Hf", "4c", 0.25, 0.25, 0.25], ["Sn", "4d", 0.75, 0.75, 0.75], ["O", "24g", 0.5007, 0.25, 0.25]], "relaxed_in": "r²SCAN", "starting_structure": "a guess, made by putting other elements into another crystal's structure, with its cell estimated from like compounds, by learned potentials and a fit to DFT's volumes"}, "values": {"sites": {"Sn": {"isomer_shift_mm_per_s": 0.03, "quadrupole_splitting_mm_per_s": 0, "contact_hyperfine_field_T": null}}}, "ground_state": {"method": "r²SCAN", "program": "dft", "energy_above_hull_meV_per_atom": 63, "magnetic_order": "ferromagnetic"}, "notes_on_the_results": {"notes": ["At Sn the calculation gives a contact hyperfine field of +1.1 T, counted as positive along the crystal's net spin moment.", "By Löwdin's projections, Sn's valence shell holds 0.75 s and 1.51 p electrons. These counts move charge from anions to cations, so they compare only between sites with like neighbours, and to about 0.03 electron. In a few test crystals an s electron was worth about +3.6 mm/s of shift, and a p electron −0.4."]}, "run_times": {"this_property": ["r²SCAN single point with electric field gradients (10 atoms, 8×8×8 k-mesh, spin-polarised): 96 s on 4 vCPUs (Intel Xeon).", "r²SCAN single point (10 atoms, 8×8×8 k-mesh, spin-polarised): 1.9 min on 4 vCPUs (Intel Xeon).", "Together these used 14 vCPU-minutes."]}}